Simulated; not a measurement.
{"formula": "Dy2B4O9", "space_group": "P-1", "property": "band gap under pressure", "method": {"name": "r²SCAN, from cells of slightly less and more volume with the shape and atoms relaxed, at 0 K", "program": "our DFT code", "known_error": "In our tests of r²SCAN on nine mostly stiff crystals without moments, the gap's dE/d ln V was on average 1.0 eV from the measured one and its dE/dP 7 meV per GPa, though a soft crystal's error per GPa can be many times that; none of those tests used our PAW files with 4f in the core."}, "notes": ["With 4f held in the core, the band edges are those of the other electrons, and the real crystal may have a 4f level between them.", "The remaining notes are on the crystal's structure and ground state.", "The measured crystal that matches it was made under high pressure, and may be only metastable at normal pressure.", "Dy is calculated as trivalent, with its 4f electrons held in the core, so their moment and levels are left out. Its PAW file is pslibrary's, regenerated with an added f projector that was set by agreement with VASP.", "The gap in r²SCAN is usually too narrow, but the 4f levels that are left out, above all Pr's and Tb's, can really lie inside a wide gap, and make the real one narrower still."], "values": {"gap_slope_with_pressure_meV_per_GPa": 22.9, "gap_slope_with_log_volume_eV": -3.72, "least_direct_gap_slope_with_log_volume_eV": -5.35, "hydrostatic_bulk_modulus_GPa": 162}, "structure": {"cell": {"a": 6.132, "b": 6.394, "c": 7.46, "alpha": 102.54, "beta": 97.26, "gamma": 102.51}, "sites": [["Dy", "2i", 0.0489, 0.0912, 0.2862], ["Dy", "2i", 0.387, 0.6764, 0.3586], ["B", "2i", 0.1251, 0.3562, 0.6506], ["B", "2i", 0.1611, 0.6819, 0.9264], ["B", "2i", 0.2318, 0.334, 0.9808], ["B", "2i", 0.4957, 0.1464, 0.1909], ["O", "2i", 0.0046, 0.79, 0.0205], ["O", "2i", 0.0373, 0.5368, 0.7479], ["O", "2i", 0.0805, 0.8183, 0.4458], ["O", "2i", 0.2635, 0.2628, 0.7887], ["O", "2i", 0.275, 0.5722, 0.0402], ["O", "2i", 0.2798, 0.4066, 0.5235], ["O", "2i", 0.3114, 0.8688, 0.8782], ["O", "2i", 0.3623, 0.2838, 0.1439], ["O", "2i", 0.4315, 0.045, 0.3254]], "relaxed_in": "r²SCAN", "starting_structure": "a measured one from the Crystallography Open Database"}, "ground_state": {"method": "r²SCAN", "program": "our DFT code", "energy_above_hull_meV_per_atom": 17, "band_gap_eV": 6.34, "magnetic_order_without_4f_moments": "none"}, "notes_on_the_results": {"notes": ["With 2% less and more volume (steps of 0.02 in ln V), and the shape and atoms relaxed, the pressure changes by +3.42 and −3.08 GPa, which is a bulk modulus of 162 GPa. Each 1% of volume changes a by 0.34%, b by 0.38% and c by 0.18%, and the angles too.", "The r²SCAN gap changes by +71 meV when squeezed and by −77 meV when stretched, so dE/d ln V is −3.72 eV and dE/dP is 22.9 meV per GPa.", "The least direct gap changes by +106 meV when squeezed and by −108 meV when stretched, so its dE/d ln V is −5.35 eV and its dE/dP is 32.9 meV per GPa."]}, "run_times": {"this_property": ["Our DFT code, r²SCAN relaxation in a fixed cell, 9 runs (30 atoms, 144 k-points): from 35 s (4 steps) to 50 s (6 steps) on 16 vCPUs (AMD EPYC), summing to 6.5 min.", "Our DFT code, r²SCAN single point with band energies, 3 runs (30 atoms, bands at 68 k-points): from 12 s (36 k-points) to 14 s (45 k-points) on 16 vCPUs (AMD EPYC), summing to 38 s.", "Together these used 1.9 vCPU-hours."]}}